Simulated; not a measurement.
{"formula": "MgIn8Ga2", "space_group": "Cmmm", "property": "orbital make-up of the electronic states", "method": {"name": "r²SCAN, with Löwdin's projections of the states", "program": "our DFT code", "known_error": "In our tests on 61 crystals, our DFT code and VASP agreed within 0.05 eV on a centre and 1 point on a share nine times in ten, but another choice of orbitals often changes a share by 10 to 60% of itself, and typically moves a centre by 0.1 eV, or by 0.3 for an early metal's d and 0.7 for a metal's p."}, "notes": ["Our DFT code projects the states on free atoms' orbitals, made orthogonal by Löwdin's method, and our own script averages over energy, so counts and shares are approximate.", "A shell's centre is the mean energy of the middle 80% of its filled states, over all its element's atoms, and its marks are the means around their 10% and 90% points. Its count includes its share of the bonds, so a formally empty shell has one too.", "Energies are from the Fermi level, and states are counted down to −17 eV. A shell may have gaps between its marks, so its centre is a mean and needn't be a level. Weight in a distant band can pull a mark far out, and the centre too.", "Densities of states are of both spins, and are converged to about 5%, except beside narrow peaks and in dips. Those at the Fermi level are averaged over about 0.1 eV, so beside a steep edge they take in its tail.", "The rest of the states lies in shells that aren't named, such as most elements' outer s, or in no orbital, as between the atoms. Most metals' empty p shells aren't projected on, so their neighbours' counts and shares take in part of that weight.", "These states are calculated without spin–orbit coupling, which would split In 5p."], "structure": {"cell": {"a": 9.538, "b": 13.24, "c": 4.323}, "sites": [["Mg", "2a", 0, 0, 0], ["In", "4g", 0.3292, 0, 0], ["In", "4i", 0, 0.2461, 0], ["In", "8q", 0.1841, 0.1392, 0.5], ["Ga", "4j", 0, 0.3897, 0.5]], "relaxed_in": "r²SCAN", "starting_structure": "a calculated one from the Alexandria database"}, "values": {"filled_shells": {"In 5s": {"electrons_per_atom": 1.3, "centre_eV": -4.76, "lower_mark_eV": -8.5, "upper_mark_eV": -1.2}, "In 5p": {"electrons_per_atom": 1.8, "centre_eV": -3.43, "lower_mark_eV": -7.9, "upper_mark_eV": -0.5}, "Ga 4s": {"electrons_per_atom": 1.3, "centre_eV": -5.47, "lower_mark_eV": -9.4, "upper_mark_eV": -1.2}, "Ga 4p": {"electrons_per_atom": 2.0, "centre_eV": -3.75, "lower_mark_eV": -8.0, "upper_mark_eV": -0.6}}, "states_at_the_fermi_level_per_eV_per_atom": null, "mean_states_per_eV_per_atom_in_ranges_from_the_fermi_level": {"−1.5 to 0 eV": 0.43, "−0.3 to 0 eV": 0.44, "0 to 0.3 eV": 0.43, "0 to 1.5 eV": 0.44}, "shares_at_the_fermi_level_percent": {"In 5p": 59, "In 5s": 18, "Ga 4p": 13, "Ga 4s": 5, "the rest": 5}, "states_at_the_fermi_level_per_eV_per_atom_of_its_element": null}, "ground_state": {"method": "r²SCAN", "program": "our DFT code", "energy_above_hull_meV_per_atom": 89, "magnetic_order": "none"}, "notes_on_the_results": {"notes": ["No value is given for the states at the Fermi level, since the k-mesh may be too coarse for them.", "Within 1.5 eV of the Fermi level the density of states, per eV and atom and averaged over about 0.1 eV, is highest (0.47) at +0.80 eV. Within 1.5 eV of the Fermi level it is lowest (0.38) at the lower end of that range."]}, "run_times": {"this_property": ["Our DFT code, r²SCAN single point with density of states (11 atoms, 200 k-points, 1,215-point k-mesh for the density of states): 31 s on 16 vCPUs (AMD EPYC)."]}}